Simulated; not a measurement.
{"formula": "Sc6Pt2S", "space_group": "P2_1/c", "property": "Bader charges", "method": {"name": "r²SCAN, with Bader's analysis of the density", "program": "our DFT code", "known_error": "In our tests on over 100 crystals, our DFT code's and VASP's mean charges of an element differed by 0.01 e in the median, and by about 0.3 e at most, in perchlorates, where our DFT code's match a calculation with all the electrons."}, "notes": ["Sites are numbered by element in the order of the structure's list, and are given only where an element's atoms differ by 0.05 e or more.", "A Bader charge is not an oxidation state: in a salt it's usually smaller, and in an alloy it also counts how the atoms share the space.", "Our own script averages the atoms' charges, and gives any maximum of the density on a bond between two like atoms of a non-metal or metalloid to those atoms.", "Electrons between the atoms, as in an electride, count as an atom's unless the density has a maximum there.", "The values leave out spin–orbit coupling."], "caution": "The crystal's structure or ground state is in some doubt; see the notes after the results.", "values": {"mean_charges_e": {"Sc": 1.3, "Pt": -3.05, "S": -1.7}, "charges_of_unlike_sites_e": {"Sc1": 1.37, "Sc2": 1.13, "Sc3": 1.4}, "mean_basin_volumes_Å3": {"Sc": 14.7, "Pt": 39.1, "S": 23.9}}, "structure": {"cell": {"a": 6.114, "b": 6.681, "c": 10.97, "beta": 121.8}, "sites": [["Sc", "4e", 0.1194, 0.0372, 0.2563], ["Sc", "4e", 0.2539, 0.6717, 0.0661], ["Sc", "4e", 0.3991, 0.1891, 0.0651], ["Pt", "4e", 0.3077, 0.1041, 0.7606], ["S", "2a", 0, 0, 0]], "relaxed_in": "r²SCAN", "starting_structure": "a calculated one from the Alexandria database"}, "ground_state": {"method": "r²SCAN", "program": "our DFT code", "energy_above_hull_meV_per_atom": 82, "magnetic_order": "ferromagnetic", "kind_of_order_is_decided_in_this_method": false}, "notes_on_the_results": {"notes": ["The remaining notes are on the crystal's structure and ground state.", "The magnetic order is undecided, since a rougher run with opposed spins, which are slight within the atomic spheres, ended near or below parallel spins and wasn't followed up. DFT often gives a metal weak moments that the real one lacks, so this one's may not be real."]}, "run_times": {"this_property": ["Our DFT code, r²SCAN single point with Bader charges (18 atoms, 252 k-points, spin-polarised): 3.4 min on 16 vCPUs (Intel Xeon)."]}}